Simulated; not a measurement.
{"material": "amorphous As₃₁Sb₂₂Ge₁₂Te₃₅", "family": "selector and phase-change alloys", "design": {"base": "Te", "second": "As", "second_percent": 31, "third": "Ge", "third_percent": 12, "fourth": "Sb", "fourth_percent": 22}, "nominal_atomic_percent": {"As": 31.0, "Ge": 12.0, "Sb": 22.0, "Te": 35.0}, "method": "A learned potential (a NEP) cooled 6 melts of about 100 atoms (starting temperature 1200 K) at 0.7 K/ps, under 0.3 GPa, and another, PET-MAD, annealed them. r²SCAN+rVV10 then relaxed each glass's atoms and volume at 0 K. The melts were cooled under a load, which was chosen to bring six trial glasses near their measured densities. So fast a quench leaves more disorder than a real glass has, and the composition may really crystallise or unmix. The cells were relaxed in r²SCAN+rVV10 at one k-point, without spin, first by VASP and then more tightly by our DFT code, which moved a cell's atoms by up to 0.96 Å. The density, the neighbours, the spectrum and HSE06's levels are our DFT code's, of the cells as it left them. The moduli, the formation energy and any dielectric constant are VASP's, of the cells as VASP had left them. A cell counts as relaxed if no force is over 0.15 eV/Å. A learned potential proposes how the ions follow a strain or a field, and directions in which it slides are pinned. That can leave one cell's modulus a fifth too high. The moduli are Voigt's averages, an upper bound. Neighbours are counted within 0.4 Å of the sum of their covalent radii but not across four-membered rings, and their means are over the atoms. The mean bond length averages each kind of bond's median. The formation energy is from the elements' crystals and molecules, whose runs had their own cutoff and k-meshes, with no correction. The electrons' responses are plain r²SCAN's. The spectrum is our DFT code's, of independent electrons on a 2×2×2 mesh, with the empty bands raised by HSE06's shift. Tauc's line is fitted where α is 100,000 to 400,000 per cm. The index is at 1550 nm, from that spectrum alone. The index leaves out the defects' absorption, below the Tauc gap or under 0.25 eV in r²SCAN. A nearly gapless cell's index can be a fifth from the others'. In plain r²SCAN the mean gap of the cells is 0.52 eV at Γ, but 0.31 eV on the spectrum's mesh, so a gap at Γ can overstate a cell's band gap.", "check_against_measurements": {"summary": "Against measurements on chalcogenide films and glasses, this method's mean error, and its root-mean-square error in a change, were: density 3% low and 4% (32 cases, and 1 with no value); Young's modulus 14% low and 20% (32 cases); index 7% high and 11% (18 cases); dielectric constant κ 4% high and 24% (8 cases, and 2 with no value); Tauc gap 22% low and 29% (27 cases). Over amorphous materials of all sorts, they were 1% high and 2% for 50 bond lengths, and 1% high and 13% for 53 coordination numbers. Between like materials the Tauc gap did no better than predicting no change. There were too few cases to judge dielectric constant κ. No formation energy or thermal conductivity was compared. The check didn't have our DFT code's relaxation, spectra and levels, so the errors with those are untested.", "properties": {"density": {"bar": "met", "least_change_taken_as_resolved": "10%"}, "Young's modulus": {"bar": "missed, with an error in a change of 20%, against a bar of 13% and 44% for predicting no change", "least_change_taken_as_resolved": "22%"}, "refractive index": {"bar": "missed, with an error in a change of 11%, against a bar of 3.5% and 22% for predicting no change", "least_change_taken_as_resolved": "13%"}, "mean bond length": {"bar": "missed, with an error in a change of 2.7% among films, against a bar of 2% and 22% for predicting no change", "least_change_taken_as_resolved": "4%"}, "mean coordination number": {"bar": "missed, with an error in a change of 13% (15% among films), against a bar of 10% and 69% for predicting no change", "least_change_taken_as_resolved": "17%"}}, "failed": {"Tauc gap, between like materials": "an error in a change of 29%, against a bar of 9% and 24% for predicting no change"}}, "density_g_per_cm3": {"mean": 5.557, "standard_error": 0.028, "cells": 6}, "youngs_modulus_gpa": null, "refractive_index": {"mean": 4.822, "standard_error": 0.071, "cells": 6}, "tauc_gap_ev": {"mean": 0.603, "standard_error": 0.036, "cells": 6}, "mean_coordination": {"mean": 2.833, "standard_error": 0.008, "cells": 6}, "mean_bond_length_angstrom": {"mean": 2.681, "standard_error": 0.003, "cells": 6}, "formation_energy_ev_per_atom": {"mean": 0.069, "standard_error": 0.002, "cells": 6}, "reuss_lower_bound_on_youngs_modulus_gpa": null, "neighbours": {"As": {"As": {"number": 1.505, "median_distance_angstrom": 2.486}, "Ge": {"number": 0.516, "median_distance_angstrom": 2.476}, "Sb": {"number": 0.624, "median_distance_angstrom": 2.705}, "Te": {"number": 0.392, "median_distance_angstrom": 2.646}}, "Ge": {"As": {"number": 1.333, "median_distance_angstrom": 2.476}, "Ge": {"number": 0.167, "median_distance_angstrom": 2.533}, "Sb": {"number": 0.208, "median_distance_angstrom": 2.712}, "Te": {"number": 2.056, "median_distance_angstrom": 2.656}}, "Sb": {"As": {"number": 0.879, "median_distance_angstrom": 2.705}, "Ge": {"number": 0.114, "median_distance_angstrom": 2.712}, "Sb": {"number": 0.47, "median_distance_angstrom": 2.913}, "Te": {"number": 1.682, "median_distance_angstrom": 2.876}}, "Te": {"As": {"number": 0.348, "median_distance_angstrom": 2.646}, "Ge": {"number": 0.705, "median_distance_angstrom": 2.656}, "Sb": {"number": 1.057, "median_distance_angstrom": 2.876}, "Te": {"number": 0.029, "median_distance_angstrom": 2.787}}}, "spectrum": {"note": "Near and below the gap it includes the defect states that so fast a quench leaves. There one cell's transition can dominate, and so coarse a mesh can exaggerate it. Points that those lowest transitions dominate are left out.", "photon_energy_ev": [0.1, 1.1, 1.6, 2.1, 2.6, 3.1, 3.6], "epsilon_2": [0.0, 8.513, 14.569, 17.836, 18.681, 18.082, 16.442]}, "each_cells_hse06_gap_between_levels_at_gamma_ev": [0.832, 0.812, 0.736, 0.771, 0.797, 0.629], "hse06_shift_of_the_spectrum_ev": 0.272, "each_cells_refractive_index": [4.551, 4.762, 4.873, 4.827, 4.824, 5.094], "notes_on_the_results": {"why_null": "Values of youngs_modulus_gpa and reuss_lower_bound_on_youngs_modulus_gpa that aren't known to be sound are left out.", "remarks": ["Cell 1 gave no response to a field. As VASP had left it, its Born charges missed their sum rule by over 0.1 e an atom, as a stalled run's can, and it is left out.", "Cell 2 gave no response to a field. The electrons didn't reach self-consistency.", "Cell 3 gave no response to a field. As VASP had left it, its gap in r²SCAN is under 0.25 eV, which is too narrow for a finite field.", "Cell 4 gave no response to a field. The electrons didn't reach self-consistency.", "HSE06's highest filled and lowest empty levels at Γ may be a defect's.", "HSE06's shift is how much further apart it puts the six levels on each side of the gap, on average, than r²SCAN does.", "Tauc's line is fitted to the cells' mean r²SCAN spectrum of independent electrons, raised by HSE06's shift, where α is 100,000 to 400,000 cm⁻¹.", "The cells that have a spectrum have a mean density of 5.557 g/cm³.", "These cells' mean spectrum absorbs at the index's wavelength (α is about 30,000 cm⁻¹), so that figure is the real part."]}, "run_times": ["melt and quench on a learned NEP in LAMMPS, and an anneal on PET-MAD-S 1.6, 6 runs (98 to 102 atoms): 755 to 1,100 s each on 4 vCPUs (AMD EPYC, Intel Xeon).", "r²SCAN+rVV10 relaxation in our DFT code, 6 runs (98 to 102 atoms): 92 to 236 s each on 8 vCPUs (AMD EPYC).", "r²SCAN optical spectrum and HSE06 levels in our DFT code, 6 runs (98 to 102 atoms): 164 to 288 s each on 16 vCPUs (AMD EPYC, Intel Xeon)."]}